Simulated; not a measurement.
{"formula": "MnTiO3", "space_group": "R-3", "property": "relaxed structure and ground state", "method": {"name": "LAK", "program": "VASP 6.6.1", "in_general": "The crystal is relaxed with density functional theory in VASP, a plane-wave PAW code, using LAK, a meta-GGA functional, with spin. DFT starts from a learned potential's guess (PET-MAD or PET-OMat) where that lies near the starting structure, and from the starting structure too where the guess goes far. A few collinear magnetic orders are tried wherever a moment survives, and the relaxation keeps the starting symmetry unless such an order lowers it. All this is at 0 K, for perfectly ordered crystals, without zero-point energy, spin–orbit coupling, a Hubbard U or long-range dispersion forces. VASP gives the energies, forces and stresses, and our own optimiser moves the atoms and the cell, with the stress corrected for the finite cutoff."}, "structure": {"cell": {"a": 5.159, "c": 14.367}, "sites": [["Mn", "6c", 0, 0, 0.1416], ["Ti", "6c", 0, 0, 0.3537], ["O", "18f", 0.0143, 0.3751, 0.9224]], "relaxed_in": "LAK", "starting_structure": "a measured one from the Crystallography Open Database", "before_relaxation": {"space_group": "R-3", "cell": {"a": 5.139, "c": 14.286}, "sites": [["Mn", "6c", 0, 0, 0.1398], ["Ti", "6c", 0, 0, 0.3522], ["O", "18f", 0.0133, 0.3759, 0.9241]]}}, "values": {"volume_Å3_per_atom": 11.04, "density_g_per_cm3": 4.54, "formation_energy_eV_per_atom": -2.897, "band_gap_eV": 2.16, "least_direct_gap_eV": 2.22, "magnetic_order": "antiferromagnetic", "net_spin_moment_μB_per_formula_unit": 0.0, "largest_atomic_spin_moment_μB": 4.12}, "measured": ["Measured at an unlisted temperature: a = 5.139 Å and c = 14.286 Å (Liferovich and Mitchell, Physics and Chemistry of Minerals, 2005; COD 9007384). The relaxed volume is 1.4% larger. In the measured cell, the relaxed fractional coordinates put every atom within 0.03 Å of its measured place."], "notes_on_the_results": {"notes": ["Relaxed MnTiO₃: space group R-3, 10 atoms in the primitive cell, 11.04 Å³ per atom, 4.54 g/cm³", "Neighbours: Mn has 6 O (3 at 2.11 and 3 at 2.28 Å) [MnO₆ octahedron, angles 74 to 102°]. Ti has 6 O (3 at 1.88 and 3 at 2.12 Å) [TiO₆ octahedron, uneven bonds, angles 81 to 102°]. O has 2 Ti at 1.88 and 2.12 Å and 2 Mn at 2.11 and 2.28 Å. The shortest Ti–Ti distance is 3.04 Å, Mn–Ti 3.05 Å and Mn–Mn 3.06 Å.", "Formation energy: −2.897 eV per atom, from antiferromagnetic δ-Mn (space group Im-3m, not its usual form), ω-Ti (space group P6/mmm, ferrimagnetic in LAK, unlike the real metal; LAK puts this form 16 meV per atom lower than hcp Ti) and O₂ molecules.", "Magnetism: antiferromagnetic, with no net moment. Spins are opposed in all of the Mn–Mn pairs at 3.06 Å and in all at 4.07 Å. The spins form alternating (012) layers, 1.6 to 2.1 Å apart. The moments within atomic spheres, whose radii are about 0.4 of each atom's shortest bond and so grow with it, are Mn ±4.12 μB.", "This is the lowest state found from eight collinear starts. On the structure relaxed from parallel spins, rougher runs with fewer k-points give the states these energies in meV per Mn, by the share of Mn–Mn pairs that are opposed: this order (all at 3.08 Å and all at 4.02 Å), −24; all at 3.08 Å and none at 4.02 Å, −23; 2/3 at 3.08 Å and none at 4.02 Å, −14.3; 2/3 at 3.08 Å and all at 4.02 Å, −14.0; parallel, 0. With each relaxed and with the full k-points, this state lies 25 meV per Mn below parallel spins. The list leaves out further states, from −9.1 up.", "Band gap (LAK): 2.16 eV, indirect, from a point near k = (0.44, −0.05, 0.77) to a point near k = (0.09, 0.4, 0.65). The least direct gap is 2.22 eV, at a point near k = (0.1, 0.39, 0.24). Here k is in the reciprocal axes of the conventional cell."]}, "run_times": {"this_calculation": ["VASP, LAK single point, 6 runs (spin-polarised, light settings): from 2.7 min (10 atoms, 50 k-points) to 8.3 min (20 atoms, 25 k-points) on 4 vCPUs (AMD EPYC), summing to 27 min.", "VASP, LAK single point, 6 runs (spin-polarised): from 3.4 min (10 atoms, 6×6×6 k-mesh) to 9.4 min (20 atoms, 32 k-points, light settings) on 16 vCPUs (AMD EPYC), summing to 40 min.", "The learned potential PET-OMat, finite-difference Hessian to precondition DFT's relaxation, 2 runs (10 atoms): 11 to 17 s each on 4 vCPUs (Intel Xeon).", "VASP, LAK relaxation, 2 runs (10 atoms, 50 k-points, spin-polarised): 4.3 min (3 steps) and 5.5 min (4 steps) on 16 vCPUs (AMD EPYC).", "VASP, LAK single point with band energies (10 atoms, 6×6×6 k-mesh, bands at 151 k-points, spin-polarised): 14 min on 16 vCPUs (AMD EPYC).", "Together these used 19 vCPU-hours."]}}